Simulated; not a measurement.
{"formula": "Mg5HfPt6", "space_group": "Cmmm", "property": "relaxed structure and formation energy", "method": {"name": "r²SCAN", "program": "our DFT code", "known_error": "On alloys and other crystals with few anions or none in our tests, it missed measured formation enthalpies by 0.05 eV per atom and volumes by 1.5% on average. Its competing phases and elements may have used any of our builds. Put on one zero, their energies agreed within 0.13 meV per atom in nine of ten, but about one magnetic run in fifty ended in another state."}, "notes": ["DFT took every step of the relaxation. No distortion of lower symmetry was looked for, except any that an order of spins or orbitals brings, so the crystal may be unstable against one.", "In our tests the cohesive energies of 22 transition metals missed by 0.4 eV per atom on average, and a compound carries its elements' errors in proportion.", "The states at the Fermi level are averaged over about 0.1 eV.", "A label such as Mg1 counts that element's sites, in the structure's order.", "The formation energy is relative to hcp Mg, hcp Hf and fcc Pt."], "caution": "Some of these results are doubtful; see the notes after them.", "values": {"formation_energy_eV_per_atom": -0.962, "energy_above_hull_meV_per_atom": 7, "cohesive_energy_eV_per_atom": 5.05, "band_gap_eV": 0.0, "states_at_fermi_level_per_eV_per_atom": 0.23, "unenhanced_sommerfeld_coefficient_mJ_per_K2_per_mol_of_atoms": 0.54, "density_g_per_cm3": 12.74, "volume_Å3_per_atom": 15.97, "magnetic_order": "none", "formation_energy_with_spin_orbit_eV_per_atom": -0.933, "band_gap_with_spin_orbit_eV": 0.0, "states_at_fermi_level_with_spin_orbit_per_eV_per_atom": 0.23, "dimensions_of_bonding": 3, "is_polar": false, "nearest_neighbours_Å": {"Mg–Pt": 2.72, "Hf–Pt": 2.75}, "neighbours": {"Mg1": "8 Pt (4 at 2.75 and 4 at 2.80 Å) and 4 Mg at 2.97 Å [cuboctahedron]", "Mg2": "8 Pt (6 at 2.77 and 2 at 2.78 Å) and 4 Mg (2 at 2.97 and 2 at 3.03 Å) [cuboctahedron]", "Mg3": "8 Pt (2 at 2.72, 4 at 2.78 and 2 at 2.79 Å), 2 Mg at 2.89 Å and 2 Hf at 3.04 Å [cuboctahedron]", "Hf": "8 Pt (4 at 2.75 and 4 at 2.77 Å) and 4 Mg at 3.04 Å [cuboctahedron]", "Pt1": "2 Hf at 2.75 Å, 6 Mg (2 at 2.77, 2 at 2.79 and 2 at 2.80 Å) and 4 Pt at 2.99 Å [cuboctahedron]", "Pt2": "7 Mg at 2.72 to 2.78 Å, 1 Hf at 2.77 Å and 4 Pt at 2.99 Å [cuboctahedron]"}, "lowest_mixture_of_other_formulas": [{"formula": "Mg3HfPt4", "space_group": "Pmma", "share_of_atoms": 0.667, "formation_energy_eV_per_atom": -0.997, "structure_is_from": "Alexandria"}, {"formula": "MgPt", "space_group": "P4/mmm", "share_of_atoms": 0.333, "formation_energy_eV_per_atom": -0.912, "structure_is_by_analogy": true}], "energy_above_that_mixture_meV_per_atom": 7, "lower_form_from_a_second_start": {"space_group": "P2/m", "cell": {"a": 4.663, "b": 5.983, "c": 6.961, "beta": 99.38}, "sites": [["Mg", "1a", 0, 0, 0], ["Mg", "2m", 0.3467, 0, 0.6694], ["Mg", "2n", 0.3465, 0.5, 0.6611], ["Hf", "1b", 0, 0.5, 0], ["Pt", "2j", 0.5, 0.2488, 0], ["Pt", "4o", 0.1512, 0.2467, 0.3315]]}}, "structure": {"cell": {"a": 4.247, "b": 12.647, "c": 7.137}, "sites": [["Mg", "2a", 0, 0, 0], ["Mg", "4i", 0, 0.3355, 0], ["Mg", "4j", 0, 0.3276, 0.5], ["Hf", "2d", 0, 0, 0.5], ["Pt", "4l", 0, 0.5, 0.2558], ["Pt", "8n", 0, 0.1666, 0.2483]], "relaxed_in": "r²SCAN", "before_relaxation": {"source": "a calculated one from the Alexandria database", "space_group": "P2/m", "cell": {"a": 4.517, "b": 6.498, "c": 6.889, "beta": 103.02}, "sites": [["Mg", "1a", 0, 0, 0], ["Mg", "2m", 0.3421, 0, 0.6703], ["Mg", "2n", 0.3398, 0.5, 0.6599], ["Hf", "1b", 0, 0.5, 0], ["Pt", "2j", 0.5, 0.2525, 0], ["Pt", "4o", 0.1573, 0.2479, 0.3315]]}}, "notes_on_the_results": {"notes": ["The values with spin–orbit coupling rest on a further run, with no atom moved. All the others leave it out. In our tests on six compounds, our DFT code and VASP differed by 0.01 eV per atom on average in the coupling's effect on the formation energy. The coupling's change in the states at the Fermi level is only rough, above all near a band's edge, since its tetrahedra aren't corrected for the bands' curvature.", "The hull is built from a list of measured and predicted phases of these elements, in the same method. Most of those were relaxed by a learned potential and then loosely by DFT, which in a few left the potential's cell as it was. Where a further search of such a phase's structure and magnetic order ended lower and lowers the hull, that result counts.", "The crystal's relaxation began in space group P2/m with 12 atoms in the primitive cell, and ended within 0.03 Å of the higher symmetry of space group Cmmm.", "Started from a learned potential's guess instead, DFT relaxes the crystal into another form, with space group P2/m and 15.96 Å³ per atom, which is 4 meV per atom lower.", "Neighbours in that form: Mg1 has 8 Pt (4 at 2.73 and 4 at 2.77 Å), 2 Hf at 2.99 Å and 2 Mg at 3.02 Å [cuboctahedron]. Mg2 has 8 Pt at 2.74 to 2.80 Å and 4 Mg (1 at 2.95, 2 at 2.99 and 1 at 3.02 Å) [cuboctahedron]. Mg3 has 8 Pt (6 at 2.78 and 2 at 2.79 Å), 3 Mg (1 at 2.85 and 2 at 2.99 Å) and 1 Hf at 3.07 Å [cuboctahedron]. Hf has 8 Pt (4 at 2.75 and 4 at 2.77 Å) and 4 Mg (2 at 2.99 and 2 at 3.07 Å) [cuboctahedron]. Pt1 has 6 Mg (2 at 2.74, 2 at 2.77 and 2 at 2.79 Å), 2 Hf at 2.77 Å and 4 Pt (1 at 2.98, 1 at 3.01 and 2 at 3.03 Å) [cuboctahedron]. Pt2 has 7 Mg at 2.73 to 2.80 Å, 1 Hf at 2.75 Å and 4 Pt (1 at 2.93, 1 at 2.95 and 2 at 3.03 Å) [cuboctahedron].", "The other values and the later notes are of the crystal, and not of that form.", "No other structure of this formula was found to lie lower.", "No lower state came from starting with parallel spins."]}, "run_times": {"relaxation_and_ground_state": ["The learned potential PET-MAD, first guess at the structure, which DFT may not use (12 atoms): 11 s on 4 vCPUs (Intel Xeon).", "Our DFT code, r²SCAN single point, 10 runs (12 atoms): from 11 s (162 k-points, spin-polarised, light settings) to 49 s (180 k-points, spin-polarised, light settings) on 4 vCPUs, summing to 4.2 min.", "Our DFT code, r²SCAN relaxation, 6 runs (12 atoms): from 21 s (72 k-points, 9 steps) to 2.2 min (490 k-points, 4 steps) on 4 vCPUs, summing to 5.6 min.", "Our DFT code, r²SCAN single point with band energies (12 atoms, 240 k-points, bands at 208 k-points): 37 s on 4 vCPUs (Intel Xeon 6975P-C).", "Our DFT code, r²SCAN single point with density of states (12 atoms, 96 k-points, 768-point k-mesh for the density of states): 26 s on 4 vCPUs (Intel Xeon Platinum 8488C).", "Our DFT code, r²SCAN+SOC single point with density of states (12 atoms, 96 k-points, 768-point k-mesh for the density of states): 2.1 min on 4 vCPUs (Intel Xeon 6975P-C).", "Together these used 52 vCPU-minutes."]}}